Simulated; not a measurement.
{"material": "amorphous Si oxynitride with 55% N", "nominal_atomic_percent": {"N": 33.59, "O": 27.48, "Si": 38.93}, "how_its_cells_were_made": "The learned potential PET-MAD-S 1.6 cooled 6 melts of about 101 atoms (starting temperature 3900 to 4200 K) at 85 to 92 K/ps, with its pressure corrected to DFT's, to 45% of their starting temperature, and then to 300 K in a few ps. VASP, in r²SCAN+rVV10 without spin, then relaxed each glass's atoms and volume at 0 K. Springs kept the hot anions from pairing. So fast a quench leaves more disorder than a real glass has, and the composition may really crystallise or unmix.", "cell": "Number 4 of 6. One cell's values scatter about the glass's.", "atoms_in_the_cell": {"N": 34, "O": 29, "Si": 40}, "structure": {"method": "A learned potential's quench, last relaxed in r²SCAN+rVV10 by our DFT code.", "cubic_cell_side_angstrom": 10.65, "positions_angstrom": {"N": [[3.83, 10.11, 1.12], [5.79, 10.18, 4.47], [9.48, 7.26, 7.43], [2.52, 4.44, 6.95], [5.6, 1.22, 1.94], [3.19, 8.96, 3.87], [1.8, 4.51, 3.75], [8.5, 3.22, 9.88], [5.19, 8.32, 6.0], [3.03, 1.66, 8.18], [0.31, 5.34, 5.55], [2.69, 8.03, 10.21], [10.65, 6.69, 0.12], [8.08, 7.48, 10.0], [10.03, 9.64, 10.63], [8.18, 5.45, 5.92], [1.95, 5.27, 0.68], [5.42, 5.32, 6.06], [1.99, 2.48, 5.65], [6.36, 10.47, 10.04], [7.22, 3.76, 1.67], [4.09, 3.76, 1.57], [3.42, 0.08, 6.02], [9.34, 5.69, 3.3], [6.82, 2.71, 5.49], [7.8, 7.86, 4.19], [3.89, 6.13, 2.84], [7.86, 9.24, 7.84], [3.9, 6.81, 7.89], [9.29, 8.28, 1.86], [5.69, 0.78, 7.57], [1.46, 9.57, 1.74], [1.73, 0.0, 9.85], [6.72, 7.01, 1.62]], "O": [[9.31, 1.31, 5.36], [3.62, 4.54, 9.4], [5.81, 2.84, 10.5], [5.41, 7.85, 3.55], [6.85, 6.51, 7.92], [6.62, 5.49, 3.72], [9.53, 9.37, 5.52], [3.15, 6.73, 5.33], [6.75, 3.75, 7.79], [3.99, 9.56, 8.48], [7.93, 1.31, 7.92], [7.71, 1.12, 3.46], [10.02, 4.12, 1.47], [0.18, 1.67, 9.04], [2.8, 0.86, 3.46], [4.6, 2.82, 6.47], [1.57, 6.16, 8.77], [2.34, 2.58, 0.0], [9.99, 10.53, 3.08], [0.95, 0.04, 5.1], [10.53, 9.88, 7.91], [9.79, 4.24, 7.63], [0.39, 4.04, 9.76], [6.95, 9.65, 2.18], [6.5, 5.29, 10.2], [1.26, 7.06, 3.48], [5.34, 7.68, 9.98], [4.42, 3.68, 4.04], [8.98, 3.25, 3.74]], "Si": [[0.41, 5.7, 3.85], [3.08, 4.04, 0.21], [10.39, 9.61, 1.79], [0.25, 4.96, 0.44], [1.92, 1.62, 9.45], [0.11, 10.52, 9.37], [2.27, 0.93, 5.03], [7.99, 7.59, 8.32], [4.47, 6.77, 6.29], [6.84, 5.19, 6.98], [9.43, 9.0, 7.08], [2.89, 7.25, 3.8], [7.16, 3.81, 10.52], [8.04, 6.13, 4.36], [2.84, 10.09, 2.64], [8.72, 4.2, 2.47], [6.6, 6.84, 10.59], [10.06, 0.01, 4.71], [4.27, 9.59, 5.12], [1.6, 4.18, 5.47], [6.43, 0.27, 3.09], [6.97, 0.01, 8.49], [2.42, 9.55, 0.28], [5.6, 6.45, 2.81], [6.32, 8.54, 4.71], [6.68, 2.17, 7.2], [9.47, 7.94, 0.18], [5.38, 0.09, 0.64], [3.06, 2.83, 6.95], [5.64, 2.89, 1.49], [7.72, 8.21, 2.43], [4.04, 8.04, 9.08], [5.36, 3.73, 5.34], [8.16, 2.16, 4.58], [2.91, 5.46, 8.23], [3.4, 4.48, 3.0], [9.72, 5.61, 6.71], [9.82, 3.32, 9.0], [1.65, 6.7, 10.31], [4.06, 0.32, 7.62]]}}, "density": {"method": "The volume that VASP's r²SCAN+rVV10 gave after the learned potential's quench.", "known_error": "It was 4% from the measured density (root mean square) in 45 oxide glasses and dense films.", "g_per_cm3": 2.84}, "thermal_conductivity": {"method": "Calculated by the harmonic theory of Allen and Feldman, in r²SCAN+rVV10 without spin, by our plane-wave PAW DFT code. That relaxed the cell's atoms again at its volume, to 0.003 eV/Å, and found its force constants by perturbation theory, at 500 eV and Γ. They were interpolated to 4×4×4 wavevectors, with the long-ranged forces of the Born charges. A mode's diffusivity sums its couplings to the others by the heat flux, and we gave that sum's delta function a Gaussian's standard deviation of 1.7 meV, which is four spacings of the lower half of the modes. The modes have Bose–Einstein statistics, and the structure is frozen at every temperature. Anharmonicity, the long free paths of sound waves, any electrons' heat and a film's interfaces are left out.", "known_error": "It usually reads low, and it failed its check on films. For about 55 bulk oxide glasses at room temperature, it gave a median 0.8 of the measured value, and 0.65 to 1.1 for eight in ten. About a quarter of those were measured as diffusivities, which we multiplied by our own heat capacities. For 19 oxide and nitride films the median was 0.8 too, but that range was 0.5 to 1.6, and it predicted the changes between one laboratory's films no better than assuming none. In–Zn and In–Ga–Zn oxides read 0.45 to 0.75, and no oxide of Hf or Zr could be checked. Other temperatures are nearly unchecked, and the cold values can be much lower still, as Si₃N₄'s was at 100 K.", "at_300_k_w_per_m_k": 1.22, "along_x_y_and_z_at_300_k_w_per_m_k": [1.2, 1.23, 1.22], "by_temperature_w_per_m_k": {"100 K": 0.472, "150 K": 0.742, "200 K": 0.948, "250 K": 1.1, "300 K": 1.22, "400 K": 1.38, "500 K": 1.47, "600 K": 1.54}}, "dielectric_response": {"method": "Perturbation theory in r²SCAN+rVV10 by our DFT code, on a shifted 2×2×2 mesh, with the ions' part from the harmonic modes at Γ. One soft mode can dominate that part in a cell.", "known_error": "These weren't themselves checked against measurements. In 356 oxide cells both constants were a median 2% above those of a method in VASP, whose static constant erred by about 25% against measured oxides. That one was 1.6 to 1.8 times too high for five of nine films with much La or Zr, and only 0.4 to 0.6 of the four highest measured constants, those of Nb₂O₅, SrTa₂O₆, LaLuO₃ and a bismuth borate.", "electronic_dielectric_constant": 3.27, "static_dielectric_constant": 6.81, "mean_born_charges_e": {"N": -2.23, "O": -1.9, "Si": 3.28}}, "run_times": ["r²SCAN+rVV10 relaxation, perturbation theory with a field and Allen–Feldman sums in our DFT code (103 atoms): 444 s on 16 vCPUs (Intel Xeon)."]}